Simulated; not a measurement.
{"formula": "NaAgCuBr5", "space_group": "C2/c", "property": "electric field gradients and quadrupole couplings", "method": {"name": "r²SCAN+U+rVV10 (U = 3 eV on Cu)", "program": "dft", "known_error": "In our tests on 74 crystals, none a known magnet or with a U, 83 quadrupole couplings lay typically 10% from the measured ones, but small ones can be far off, and in four salts with nearly degenerate d orbitals Fe's Mössbauer splittings were mostly 1.6 to 3 times too large."}, "notes": ["The gradients are for atoms at rest. Vzz is the tensor's principal value of largest size. A coupling is the size of eQVzz/h, for the isotope's tabulated quadrupole moment Q (Stone, IAEA, INDC(NDS)-0833, 2021). A site's number counts its element's sites in the structure's order.", "The remaining notes are on the crystal's structure and ground state.", "In our tests on five chlorides and bromides, the gap in r²SCAN with a U was up to 1.5 eV too narrow.", "r²SCAN+U+rVV10 can choose the wrong magnetic order, or give one to a crystal that really has none.", "Where Cu is beyond divalent, the gap and the moments can be false: r²SCAN with a U gave both to LaCuO₃, whose films are paramagnetic metals (Wang et al., arXiv:2504.07369, 2025)."], "caution": "The crystal's structure or ground state is in some doubt; see the notes after the results.", "structure": {"cell": {"a": 8.092, "b": 12.556, "c": 9.516, "beta": 112.34}, "sites": [["Na", "4e", 0, 0.3168, 0.25], ["Ag", "4a", 0, 0, 0], ["Cu", "4e", 0, 0.653, 0.25], ["Br", "4e", 0, 0.0806, 0.25], ["Br", "8f", 0.0752, 0.2297, 0.5888], ["Br", "8f", 0.161, 0.4771, 0.9351]], "relaxed_in": "r²SCAN+U+rVV10 (U = 3 eV on Cu)", "starting_structure": "a calculated one from the Alexandria database"}, "values": {"sites": {"Na": {"Vzz_1e21_V_per_m2": 0.5, "asymmetry": 0.42, "isotope": "23Na", "quadrupole_coupling_size_MHz": 1.26, "highest_NQR_line_MHz": 0.648}, "Ag": {"Vzz_1e21_V_per_m2": -5.74, "asymmetry": 0.17}, "Cu": {"Vzz_1e21_V_per_m2": -10.3, "asymmetry": 0.04, "Vzz_axis": "at 64° to its shortest bond (to Br)", "isotope": "63Cu", "quadrupole_coupling_size_MHz": 54.8, "highest_NQR_line_MHz": 27.4}, "Br1": {"Vzz_1e21_V_per_m2": 44.5, "asymmetry": 0.5, "isotope": "79Br", "quadrupole_coupling_size_MHz": 332, "highest_NQR_line_MHz": 173}, "Br2": {"Vzz_1e21_V_per_m2": 28.1, "asymmetry": 0.09, "isotope": "79Br", "quadrupole_coupling_size_MHz": 210, "highest_NQR_line_MHz": 105}, "Br3": {"Vzz_1e21_V_per_m2": 36.4, "asymmetry": 0.57, "isotope": "79Br", "quadrupole_coupling_size_MHz": 272, "highest_NQR_line_MHz": 143}}}, "ground_state": {"method": "r²SCAN+U+rVV10", "program": "dft", "energy_above_hull_meV_per_atom": 81, "magnetic_order": "antiferromagnetic"}, "notes_on_the_results": {"notes": ["By Löwdin's projections, Cu's d orbitals hold 9.57 electrons, and dxy + dx²−y² − (dxz + dyz)/2 − dz² is −0.38, with z along the axis of Vzz. These counts move charge from anions to cations, so they compare only between sites with like neighbours, and to about 0.03 electron. A positive imbalance makes Vzz more positive, but uneven p orbitals, which aren't counted, often outweigh it.", "The gradients are those of the magnetic state, whose order, uneven filling of the orbitals or slight distortion can give a site a gradient or an asymmetry that the structure's symmetry forbids. Where it makes a site's atoms differ, the largest is given. Vzz runs from +26.9 to +28.1 at Br2. An NQR line leaves out the hyperfine field of that order, which would split it.", "The remaining notes are on the crystal's structure and ground state.", "The electrons with a U may settle in several states, and this is the lowest that a search found in this cell."]}, "run_times": {"this_property": ["r²SCAN+U+rVV10 single point with electric field gradients (32 atoms, 120 k-points, spin-polarised): 3.7 min on 16 vCPUs (Intel Xeon).", "r²SCAN+U+rVV10 single point (32 atoms, 120 k-points, spin-polarised): 5.6 min on 16 vCPUs (Intel Xeon).", "Together these used 2.5 vCPU-hours."]}}